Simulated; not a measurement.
{"what": "the Si 2p and O 1s XPS lines at a defect", "defect": "a vacancy of Si", "place": "0.6 Å into the Si from interface 2, Si(001) under SiO₂", "stack": "SiO₂ on Si(001) (model 3)", "series": ["XPS lines: the Si vacancy in a stack of SiO₂ on Si(001) (model 3), by its depth at interface 2, Si(001) under SiO₂"], "model": "The clean cell has 208 atoms and is 10.9 × 10.9 Å in the plane. It repeats 18 Å of Si and 12 Å of amorphous SiO₂, with no vacuum. In the plane the Si has r²SCAN's lattice constant (a = 5.444 Å). The film is one small, fully bonded network of about 2.2 g/cm³, which stands in for the glass. The channel's atoms with one, two and three bonds to O number 2, 5 and 2 at interface 1, and 2, 5 and 0 at interface 2. The cell is one of 48 networks that were annealed by switching bonds under a model of springs, with six H atoms on chosen sorts of site. The learned potential PET-MAD relaxed the lowest, and r²SCAN chose among eight for a low energy, a clean gap, a small field in the channel and a usual density. The cell was aged until 47 anneals and pushes with PET-MAD proposed nothing that r²SCAN put 0.01 eV lower. r²SCAN then relaxed its atoms and its period. A real interface has many local structures, and this is only one. The disorder of so small a cell leaves a built-in field of about 0.5 V/nm in the film, in HSE06, which shifts its levels with depth.", "method": "XPS binding energies by ΔSCF in VASP 6.6.1, with plane waves to 420 eV and PAW potentials, in the screened hybrid HSE06, the meta-GGA r²SCAN and the GGA PBEsol, each self-consistent. A binding energy is the total energy with one core electron taken from one atom, less the ground state's, with the atoms held. The valence electrons relax about the hole. The hole is spherical and has no spin, and the other core electrons are frozen, so there are no multiplets, spin–orbit splittings, satellites or widths. The structures were relaxed beforehand in our DFT code's HSE06. The runs have the one k-point (¼, ¼, ¼). The electron leaves the cell, and the hole's periodic images are removed by this study's own solution of Komsa and Pasquarello's model, with the layers' calculated optical permittivities. That leaves a lone hole at its nearest interface, with the thick layer on each side going on for ever, and with any layer of under 8.5 Å between them as it is. No layer has free carriers. The defect has the lowest form that a search found near its site, from starts that were built by rule or proposed by learned potentials. It's named as it was built, and its bonds show what it became. Only a few of the added and near atoms have a hole. Most near ones were picked for a bond to an added atom or for the largest change of their potential in our DFT code, so they aren't typical. Each charge has the spin that a search for lower electronic states found in our DFT code, and keeps it with the hole. Of the charges that stayed at the defect, those given are up to three that HSE06 has lowest as the Fermi level crosses the gap of Si, with the one at its top, and the neutral one of a bare O vacancy. None under −4 was tried, and those over +4 only for some impurities and added protons. The defect's own images are removed by that model too, with static permittivities, and its cell is lined up with the clean stack at the far atoms. The PAW files are H, O and Si_GW. VASP's warning from BRMIX comes once, as a charged cell's run starts from neutral atoms' densities, and is harmless there. Where mixing didn't settle, a run went on by direct minimisation, and any error from FEXCP is that first try's.", "known_errors": "Against measurements, this study's HSE06 values (r²SCAN's at metals) were off on average by 0.32 eV (28.4%) in 55 shifts of atoms at interfaces or defects (with the right sign in 50 of the 51 of 0.3 eV or more), 0.33 eV (12.1%) in 16 shifts between layers (with the right sign in 16 of the 16 of 0.3 eV or more) and 0.42 eV (42% of a typical shift of 1 eV) in 38 lines counted from another element's or from a metal's Fermi level. Our marks are 25% with nine right signs in ten for each of the first two groups, and 0.5 eV for the third. By those, the first misses. Without GeO₂'s values, whose miss led us to change Ge's PAW file, the first group was 0.29 eV (26.6%) off, and the first misses. 49 more measured values have no calculated one. A measured peak's assignment to a bonding is itself often inferred, and some were measured on another shell, as Ga's and Ge's 3d. Of the shifts in the first two groups, Si's 36 were 0.20 eV (10.8%) off; O's 12 were 0.50 eV (32.1%) off. As a test of the frozen core, HSE06's shifts between gas molecules were set against all-electron ΔSCF in PySCF: Si 2p was, on average over 5 shifts, 0.26 eV (12%) too large; O 1s was, on average over 15 shifts, 0.02 eV (1%) off. In r²SCAN, a cell of twice the area moved six shifts in three clean stacks by up to 0.04 eV (4% of a shift of 1 eV), and a 4 × 4 mesh of k-points by up to 0.01. A shift between two layers includes this model's interface dipole. Its error can only be judged from the band offsets, which have the functional's own error too. In our DFT code's HSE06 its barrier for holes from Si into amorphous SiO₂, as a mean over its interfaces, is 0.69 eV (15%) under the median of 4 laboratories' measurements. Over this study's defects the size checks average 0.02, 0.03 and 0.07 eV at charges 0, ±1 and ±2 (about 9, 3 and 6% of the initial-state changes), though far-reaching forms have none. At ±3 and ±4, where few have one, the correction for the defect's images averages 0.4 eV (25%). No higher charge has one, so those are the least sure. ", "notes": ["With the defect in charge +1, Si11 lies 2.2 Å from its own site in the clean stack; 5 bonds beyond the defect's own atoms have formed or broken, so the changes include a rearrangement of the stack; in a cell of twice the area, where it may have relaxed to another form, the potential at these atoms differs by up to 0.78 eV in our DFT code's HSE06.", "With the defect in charge 0, Si11 lies 2.2 Å from its own site in the clean stack; 5 bonds beyond the defect's own atoms have formed or broken, so the changes include a rearrangement of the stack; in a cell of twice the area, where it may have relaxed to another form, the potential at these atoms differs by up to 0.84 eV in our DFT code's HSE06.", "The Fermi levels given are this cell's. With the changes of HSE06's energies in a cell of twice the area, another charge is the lowest over 29% of the gap.", "An unpaired electron splits the lines of the atoms that it lies on, and the values are of the mean.", "No value is given where the hole pulls an empty level under the filled ones, and draws electrons into it, which sudden photoemission need not do. That is so in r²SCAN and PBEsol for Si11 in charge +1, O205 in charge +1 and Si2 in charge +1.", "In charge +1, Si2 lies between the defect and its periodic image. "], "conventions": "A shift is positive where the binding energy is higher, and counts from a layer's mean line in the clean stack: Si 2p from that of the Si and O 1s from that of the amorphous SiO₂. A mean line is that of the layer's regular inner atoms, with their mean initial state and the mean screening of up to three of them. A shift's initial-state part is that of the core's Kohn–Sham level in the ground state, and its final-state part is the rest, which comes from how the hole is screened. Each binding energy is calculated as a difference from the same line in a gas, and put on an absolute scale by the measured Si 2p at 107.3 eV in SiH₄ (as given in Ozaki, arXiv:1607.05544, 2016) and O 1s at 539.9 eV in H₂O (as given in Huang, J. Chem. Theory Comput., 20, 7990, 2024). A shift uses no measured value. The valence edge of Si is its bulk's, at the layer's middle in the clean stack, in each functional's own bands, and a crystal's includes spin–orbit coupling. Its distance from this cell's last filled level is our DFT code's, with r²SCAN's for PBEsol. A measurement from the Fermi level is higher by that level's height over the edge. An IAO charge is an atom's charge in our DFT code's intrinsic atomic orbitals, in HSE06, without the hole. Atoms keep their numbers in the clean stack. A depth counts from the plane that divides two layers, which an interface's own atoms can lie on either side of. Both interfaces are Si(001) under SiO₂. Added atoms follow the last. A change is an atom's binding energy with the defect, less its own in the clean stack. Places in Å count from the defect's centre, with z across the layers. A size check is what a cell of twice the area, relaxed again, would add to a line's initial-state part, going by the potential at that atom in our DFT code's HSE06. The values don't include it.", "mean_lines_of_the_clean_stack": [{"line": "Si 2p", "layer": "Si", "inner_atoms": 72, "of_which_a_hole_counts_in_the_mean": 1, "shift_eV": "the zero", "Si 2p binding energy from the valence edge of Si, eV": {"HSE06": 99.15, "r²SCAN": 99.28, "PBEsol": 99.6}, "standard_deviation_of_their_initial_state_shifts_in_PBEsol_eV": 0.08, "slope_of_the_layer's_initial_state_shifts_along_z_in_PBEsol_eV_per_nm": -0.02, "part of the line that is screening by the other layers, in the continuum model, eV": 0.02}, {"line": "Si 2p", "layer": "amorphous SiO₂", "inner_atoms": 17, "of_which_a_hole_counts_in_the_mean": 3, "shift_eV": {"HSE06": 4.18, "r²SCAN": 4.29, "PBEsol": 3.9}, "Si 2p binding energy from the valence edge of Si, eV": {"HSE06": 103.33, "r²SCAN": 103.57, "PBEsol": 103.5}, "standard_deviation_of_their_initial_state_shifts_in_PBEsol_eV": 0.23, "slope_of_the_layer's_initial_state_shifts_along_z_in_PBEsol_eV_per_nm": 0.71, "part of the line that is screening by the other layers, in the continuum model, eV": -0.23}, {"line": "O 1s", "layer": "amorphous SiO₂", "inner_atoms": 27, "of_which_a_hole_counts_in_the_mean": 3, "shift_eV": "the zero", "O 1s binding energy from the valence edge of Si, eV": {"HSE06": 532.31, "r²SCAN": 532.62, "PBEsol": 532.79}, "standard_deviation_of_their_initial_state_shifts_in_PBEsol_eV": 0.16, "slope_of_the_layer's_initial_state_shifts_along_z_in_PBEsol_eV_per_nm": 0.71, "part of the line that is screening by the other layers, in the continuum model, eV": -0.23}], "the_same_atoms_in_the_clean_stack": [{"atom": "Si11", "place": "2.0 Å into the Si from interface 2", "bonds_angstrom": {"Si3": 2.353, "Si24": 2.363, "Si19": 2.367, "Si8": 2.379}, "iao_charge": -0.14, "Si 2p shift, eV": {"HSE06": -0.13, "r²SCAN": -0.13, "PBEsol": -0.13}, "parts_of_PBEsol's_shift_eV": {"final_state": 0.08}}, {"atom": "O205", "place": "0.2 Å into the Si from interface 2", "bonds_angstrom": {"Si3": 1.65, "Si4": 1.652}, "bond_angles_degrees": [148], "iao_charge": -0.88, "O 1s shift, eV": {"HSE06": -1.19, "r²SCAN": -1.18, "PBEsol": -1.18}, "parts_of_PBEsol's_shift_eV": {"initial_state": 0.22, "final_state": -1.4}}, {"atom": "Si2", "place": "0.6 Å into the Si from interface 2", "bonds_angstrom": {"O187": 1.646, "O175": 1.651, "Si13": 2.333, "Si12": 2.381}, "iao_charge": 1.05, "Si 2p shift, eV": {"HSE06": 1.94, "r²SCAN": 1.98, "PBEsol": 1.75}, "parts_of_PBEsol's_shift_eV": {"initial_state": 1.09, "final_state": 0.66}}], "with_the_defect": [{"charge": "+1", "net_spin_moment_mu_B": 1, "hirshfeld_spins_in_dft's_HSE06": {"Si12": 0.55}, "Fermi levels at which our DFT code's HSE06 has it lowest of the charges that stayed at the defect, in eV over the valence edge of Si where that layer comes nearest, in a gap of 1.13 eV": [0.0, 0.17], "place": "0.6 Å into the Si from interface 2", "new_bonds_angstrom": {"Si7–O175": 1.84, "Si8–Si19": 2.39, "Si8–Si24": 2.42, "Si11–O160": 1.63, "Si11–O185": 1.64, "Si11–O205": 1.65}, "broken_bonds_angstrom": {"Si7–Si8": 4.68, "Si8–O185": 3.2, "Si11–Si19": 3.75, "Si11–Si24": 4.16}, "atoms_with_a_hole": [{"atom": "Si11", "which": "1.8 Å from the defect's centre", "place": "0.1 Å into the amorphous SiO₂ from interface 2", "bonds_angstrom": {"O160": 1.631, "O185": 1.639, "O205": 1.655, "Si8": 2.392}, "iao_charge": 1.48, "Si 2p shift, eV": {"HSE06": 3.35}, "change_eV": {"HSE06": 3.48}, "size_check_eV": 0.02}, {"atom": "O205", "which": "1.8 Å from the defect's centre", "place": "at interface 2", "bonds_angstrom": {"Si11": 1.655, "Si4": 1.658}, "bond_angles_degrees": [155], "O 1s shift, eV": {"HSE06": -0.65}, "change_eV": {"HSE06": 0.54}, "size_check_eV": -0.06}, {"atom": "Si2", "which": "4.3 Å from the defect's centre", "place": "0.8 Å into the Si from interface 2", "bonds_angstrom": {"O187": 1.618, "O175": 1.849, "Si13": 2.34, "Si12": 2.38}, "iao_charge": 0.95, "size_check_eV": -0.78}], "near_atoms_angstrom": {"O160": [-1.18, -0.2, -1.34], "Si11": [-1.0, 1.31, -0.74], "O205": [0.63, 1.58, -0.62], "Si12": [1.28, -1.86, 1.37], "Si8": [-2.08, 1.68, 1.36], "Si139": [-1.68, -1.56, -2.04], "Si4": [1.99, 2.36, -0.09], "O185": [-1.74, 2.37, -1.74], "O156": [-2.31, -2.6, -0.98], "O207": [-0.46, -2.31, -2.79], "Si20": [2.41, -0.32, 2.73], "Si19": [-0.32, 2.54], "Si15": [3.59, 1.06, 1.23], "Si24": [-3.0, -0.18, 2.6], "Si17": [-0.24, -3.06, 2.71], "O151": [1.17, 1.25, -3.76], "Si2": [2.96, -3.06, 0.17]}, "PBEsol's initial-state changes of the near atoms' lines, with no hole, eV": {"O160 1s": 0.27, "Si11 2p": 2.11, "O205 1s": 0.34, "Si12 2p": 0.51, "Si8 2p": -0.01, "Si139 2p": 0.35, "Si4 2p": 0.47, "O185 1s": 0.39, "O156 1s": 0.34, "O207 1s": 0.35, "Si20 2p": 0.2, "Si19 2p": 0.26, "Si15 2p": 0.53, "Si24 2p": 0.57, "O151 1s": 0.36}}, {"charge": "0", "net_spin_moment_mu_B": 0, "Fermi levels at which our DFT code's HSE06 has it lowest of the charges that stayed at the defect, in eV over the valence edge of Si where that layer comes nearest, in a gap of 1.13 eV": [0.17, 1.13], "place": "0.6 Å into the Si from interface 2", "new_bonds_angstrom": {"Si7–O175": 1.82, "Si8–Si19": 2.39, "Si8–Si24": 2.41, "Si11–O160": 1.63, "Si11–O185": 1.65, "Si11–O205": 1.65}, "broken_bonds_angstrom": {"Si7–Si8": 4.68, "Si8–O185": 3.18, "Si11–Si19": 3.74, "Si11–Si24": 4.16}, "atoms_with_a_hole": [{"atom": "Si11", "which": "1.8 Å from the defect's centre", "place": "0.1 Å into the amorphous SiO₂ from interface 2", "bonds_angstrom": {"O160": 1.629, "O185": 1.647, "O205": 1.652, "Si8": 2.387}, "iao_charge": 1.47, "Si 2p shift, eV": {"HSE06": 2.99, "r²SCAN": 3.04, "PBEsol": 2.72}, "parts_of_PBEsol's_shift_eV": {"initial_state": 1.61, "final_state": 1.11}, "change_eV": {"HSE06": 3.12, "r²SCAN": 3.18, "PBEsol": 2.85}, "parts_of_PBEsol's_change_eV": {"initial_state": 1.82, "final_state": 1.03}, "size_check_eV": 0.02}, {"atom": "O205", "which": "1.9 Å from the defect's centre", "place": "at interface 2", "bonds_angstrom": {"Si11": 1.652, "Si4": 1.658}, "bond_angles_degrees": [156], "O 1s shift, eV": {"HSE06": -1.06, "r²SCAN": -1.06, "PBEsol": -1.07}, "parts_of_PBEsol's_shift_eV": {"initial_state": 0.24, "final_state": -1.31}, "change_eV": {"HSE06": 0.13, "r²SCAN": 0.12, "PBEsol": 0.11}, "parts_of_PBEsol's_change_eV": {"initial_state": 0.02, "final_state": 0.09}, "size_check_eV": -0.06}, {"atom": "Si2", "which": "4.1 Å from the defect's centre", "place": "0.9 Å into the Si from interface 2", "bonds_angstrom": {"O187": 1.635, "O175": 1.92, "Si13": 2.353, "Si12": 2.377}, "parts_of_PBEsol's_shift_eV": {"initial_state": 1.53, "final_state": 0.43}, "parts_of_PBEsol's_change_eV": {"final_state": -0.23}, "size_check_eV": -0.84}], "near_atoms_angstrom": {"Si11": [-1.0, 1.31, -0.73], "O160": [-1.21, -0.17, -1.39], "O205": [0.62, 1.62, -0.65], "Si12": [1.09, -1.67, 1.12], "Si8": [-2.07, 1.67, 1.37], "Si139": [-1.7, -1.55, -2.05], "Si4": [1.99, 2.36, -0.08], "O185": [-1.76, 2.39, -1.71], "Si20": [2.37, -0.41, 2.67], "O156": [-2.33, -2.58, -0.99], "O207": [-0.47, -2.3, -2.8], "Si19": [-0.31, 2.53], "Si15": [3.57, 1.04, 1.26], "Si24": [-2.98, -0.19, 2.6], "Si17": [-0.15, -3.01, 2.66], "O151": [1.16, 1.25, -3.76], "Si2": [2.84, -3.01, 0.24]}, "PBEsol's initial-state changes of the near atoms' lines, with no hole, eV": {"Si11 2p": 1.82, "O160 1s": -0.06, "O205 1s": 0.02, "Si12 2p": -0.46, "Si8 2p": -0.29, "Si139 2p": 0.1, "O185 1s": 0.1, "Si20 2p": -0.22, "O156 1s": 0.09, "O207 1s": 0.1, "Si19 2p": 0.0, "Si15 2p": 0.23, "Si24 2p": 0.31, "Si17 2p": -0.19, "O151 1s": 0.17}}], "agreement_of_the_functionals_on_the_changes": {"margin": 0.1, "all methods": {"on_each_atom's_sign": {"agree": 3, "disagree": 0}, "on_each_pair's_order": {"agree": 2, "disagree": 0, "too_close_to_tell": 1}}, "r²SCAN against HSE06": {"on_each_atom's_sign": {"agree": 3, "disagree": 0}, "on_each_pair's_order": {"agree": 2, "disagree": 0, "too_close_to_tell": 1}, "mean_difference": 0.00333, "mean_absolute_difference_as_percent_of_the_mean_size": 3.1, "mean_absolute_difference_in_changes_between_atoms_as_percent_of_their_mean_size": 3.3}, "PBEsol against HSE06": {"on_each_atom's_sign": {"agree": 3, "disagree": 0}, "on_each_pair's_order": {"agree": 2, "disagree": 0, "too_close_to_tell": 1}, "mean_difference": -0.11, "mean_absolute_difference_as_percent_of_the_mean_size": 9.4, "mean_absolute_difference_in_changes_between_atoms_as_percent_of_their_mean_size": 8.4}}, "median minutes for one hole on 32 CPUs, with each functional starting from the last one's orbitals": {"PBEsol": 2.3, "r²SCAN": 3.2, "HSE06": 11.5}, "run_times": ["single points of the ground state in VASP, in PBEsol, then r²SCAN, then HSE06, 3 runs (207 to 208 atoms): 985 to 2,172 s each on 32 vCPUs (AMD EPYC, Intel Xeon).", "single points with a core hole in VASP, in PBEsol, then r²SCAN, then HSE06, 16 runs (207 to 208 atoms): 583 to 4,586 s each on 32 vCPUs (AMD EPYC, Intel Xeon)."]}